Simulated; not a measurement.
{"formula": "SbSBr", "space_group": "Pnma", "property": "relaxed structure and ground state", "method": {"name": "MS2", "program": "VASP 6.6.1", "in_general": "The crystal is relaxed with density functional theory in VASP, a plane-wave PAW code, using MS2, a meta-GGA functional, with spin. DFT starts from a learned potential's guess (PET-MAD or PET-OMat) where that lies near the starting structure, and from the starting structure too where the guess goes far. A few collinear magnetic orders are tried wherever a moment survives, and the relaxation keeps the starting symmetry unless such an order lowers it. All this is at 0 K, for perfectly ordered crystals, without zero-point energy, spin–orbit coupling, a Hubbard U or long-range dispersion forces. VASP gives the energies, forces and stresses, and our own optimiser moves the atoms and the cell, with the stress corrected for the finite cutoff. In our tests, runs on one structure settled in states up to 0.17 eV per atom apart, and volumes were up to 8% too small."}, "caution": "Some of these results are doubtful; see the notes after them.", "values": {"volume_Å3_per_atom": 27.93, "density_g_per_cm3": 4.63, "formation_energy_eV_per_atom": -0.454, "band_gap_eV": 1.98, "least_direct_gap_eV": 2.06, "magnetic_order": "none"}, "structure": {"cell": {"a": 8.431, "b": 3.93, "c": 10.116}, "sites": [["Sb", "4c", 0.108, 0.25, 0.1357], ["S", "4c", 0.3378, 0.25, 0.4623], ["Br", "4c", 0.0312, 0.25, 0.6866]], "relaxed_in": "MS2", "starting_structure": "a measured one from the Crystallography Open Database", "before_relaxation": {"space_group": "Pnma", "cell": {"a": 8.178, "b": 3.934, "c": 9.7}, "sites": [["Sb", "4c", 0.1231, 0.25, 0.1321], ["S", "4c", 0.337, 0.25, 0.4518], ["Br", "4c", 0.0132, 0.25, 0.6768]]}}, "measured": ["Measured at an unlisted temperature: a = 8.178 Å, b = 3.934 Å and c = 9.700 Å (Inushima, Journal of Physics and Chemistry of Solids 60, 587, 1999; COD 1521208). The relaxed volume is 7.4% larger. In the measured cell, the relaxed fractional coordinates put every atom within 0.18 Å of its measured place."], "notes_on_the_results": {"notes": ["Relaxed SbSBr: space group Pnma, 12 atoms in the primitive cell, 27.93 Å³ per atom, 4.63 g/cm³", "Neighbours: Sb has 3 S (1 at 2.48 and 2 at 2.67 Å) and 2 Br at 2.91 Å. S has 3 Sb (1 at 2.48 and 2 at 2.67 Å). Br has 2 Sb at 2.91 Å (85° apart). The shortest Sb–Sb distance is 3.84 Å.", "The strongest bonds, judged by their lengths, form chains, and the shortest contact between those is S–Br at 3.44 Å.", "Formation energy: −0.454 eV per atom, from rhombohedral Sb (space group R-3m), orthorhombic S₈ (space group Fddd) and solid Br₂ (space group Cmce).", "Magnetism: no moments survive from a start with parallel spins.", "Band gap (MS2): 1.98 eV, indirect, from a point near k = (0, 0.24, 0) to Γ. The least direct gap is 2.06 eV, at a point near k = (0.17, 0, 0.26). Here k is in the reciprocal axes of the conventional cell.", "With the PAW file Sb_sv_GW, MS2's forces can be rough on this run's grid, so the atoms' positions and the cell may be slightly off, and with them the gap and its edges' k-points."], "on_the_method": {"caveats": ["With the PAW file Sb_sv_GW, MS2's forces can be rough on this run's grid, so the atoms' positions and the cell may be slightly off, and with them the gap and its edges' k-points."]}}, "run_times": {"this_calculation": ["VASP, MS2 single point (12 atoms, 16 k-points, spin-polarised, light settings): 4.0 min on 4 vCPUs (AMD EPYC).", "The learned potential PET-OMat, finite-difference Hessian to precondition DFT's relaxation, 2 runs (12 atoms): 9 to 15 s each on 4 vCPUs (AMD EPYC).", "VASP, MS2 relaxation (12 atoms, 16 k-points, 10 steps): 20 min on 4 vCPUs (AMD EPYC).", "VASP, MS2 relaxation (12 atoms, 72 k-points, 7 steps): 11 min on 16 vCPUs (AMD EPYC).", "VASP, MS2 single point with band energies (12 atoms, 36 k-points, bands at 117 k-points): 10 min on 16 vCPUs (Intel Xeon).", "Together these used 7.3 vCPU-hours."]}}